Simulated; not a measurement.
{"formula": "UAs", "space_group": "Pm-3m", "property": "plasma frequency and Fermi velocity", "method": {"name": "r²SCAN", "program": "The DFT code and BoltzTraP2 26.3.1", "known_error": "In our tests on 28 metals, its plasma frequencies missed the measured ones by 13% in the median and were mostly too high, most of all in the magnets Fe and FeSn, at 1.7 and 2.6 times the measured."}, "notes": ["BoltzTraP2 interpolated the bands from 2470 irreducible k-points. The sums over the Fermi surface are at 300 K, without spin–orbit coupling. The plasma frequency is Drude's, unscreened. All electrons are taken to have one mean free path λ, which isn't calculated. Correlations that make electrons heavier are left out.", "In reality an actinide's 5f bands are much changed by spin–orbit coupling and by correlation, which are left out, so these figures are only a rough guide wherever those bands reach the Fermi level.", "These are the figures of the magnetic order that is given, and can change much with that order.", "The remaining notes are on the crystal's structure and ground state.", "A real form can lie above another if it is made at high pressure or temperature. DFT can also misrank two forms, as r²SCAN puts rutile above anatase, and hcp Co above bcc.", "A partly filled 5f shell has several states in r²SCAN, and a calculation can end in one that is up to 0.1 eV per atom above the lowest, with another gap and another ranking of the magnetic orders. In our tests, r²SCAN's volumes for metals with moments on uranium ran from 4% too small to 7% too large.", "DFT can miss strong correlation in the 5f bands of uranium, so the real states at the Fermi level may be quite different.", "r²SCAN can give a metal moments that are too large, or that the real one lacks, and can choose the wrong order."], "caution": "Some of these results are doubtful; see the notes after them.", "structure": {"cell": {"a": 3.54}, "sites": [["U", "1a", 0, 0, 0], ["As", "1b", 0.5, 0.5, 0.5]], "relaxed_in": "r²SCAN", "starting_structure": "a calculated one from the Materials Project"}, "values": {"plasma_frequency_eV": 1.41, "rms_fermi_velocity_1e5_m_per_s": 3.11, "resistivity_times_mean_free_path_1e-16_ohm_m2": 84.4, "spin_polarisation_of_current_percent": 10}, "ground_state": {"method": "r²SCAN", "program": "dft", "energy_above_hull_meV_per_atom": 259, "magnetic_order": "ferromagnetic"}, "notes_on_the_results": {"notes": ["The mean plasma frequency is 1.05 eV for the majority spin and 0.94 eV for the minority spin, which add in squares. In these sums the two spins have 0.14 and 0.03 states per eV and atom, with root-mean-square velocities of 2.55 and 4.94 × 10⁵ m/s. With one relaxation time, the current's spin polarisation is 10%, in favour of the majority spin.", "In this method it has few carriers, whose number rests on a slight overlap of the bands, so these figures are only rough.", "The remaining notes are on the crystal's structure and ground state.", "The crystal lies 259 meV per atom above another structure of this formula, one from the Materials Project in space group R-3m.", "The ground state's moments on uranium are the spins alone, without the orbital moments that spin–orbit coupling brings. The real moments on uranium, and their order, may be quite different, and in many such metals they vanish.", "Spin–orbit coupling takes the ground state's density of states at the Fermi level from 0.22 to 0.41 per eV per atom."]}, "run_times": {"this_property": ["r²SCAN single point with band energies, 8 runs (2 atoms, 4,394 k-points, spin-polarised): from 8 s (bands at 320 k-points) to 19 s (bands at 1,012 k-points) on 4 vCPUs (AMD EPYC), summing to 1.7 min.", "r²SCAN single point with band energies, 2 runs (2 atoms, 4,394 k-points, bands at 1,235 k-points, spin-polarised): 6 to 8 s each on 16 vCPUs (AMD EPYC).", "BoltzTraP2, band interpolation and Boltzmann transport, 5 runs (2 atoms, 11 bands): from 8 s (70 irreducible k-points) to 86 s (2,470 irreducible k-points) on 4 vCPUs (Intel Xeon), summing to 2.2 min.", "Together these used 19 vCPU-minutes."]}}